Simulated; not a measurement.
{"fragment": "CH3", "formula": "CH3", "covered_by": "Al*, 16 in the cell, or 15.8 a nm²", "face": "RhAl(110)", "about": "Part of a network of reactions for the thermal atomic layer deposition of RhAl on itself. The slab was cut from the crystal at rev-vdW-DF2's lattice (a = 2.990 Å), and is 6.4 Å thick, with its lowest 50% of atoms held and Al and Rh outermost. In rev-vdW-DF2 it had the lowest surface energy of 8 endings of 5 low-index faces that aren't polar, each in its smallest cell, at chemical potentials midway between those of the film's equilibria with its two neighbouring solids. In rev-vdW-DF2's tests of this slab with Cl, CO and an adatom, a finer k-mesh than the energies' moved an energy of adsorption by up to 0.04 eV (2.3%), a wider cell (where the site was the same) by 0.009 eV (0.5%), and more held layers by 0.06 eV (3.7%), where the percentages are of those energies' mean size.", "method": "Plane-wave PAW DFT in our DFT code. rev-vdW-DF2 made the structures and vibrations, from starts that learned potentials proposed, and r²SCAN+rVV10, optB88-vdW and RPBE are single points on those structures. optB88-vdW is close kin to rev-vdW-DF2, so their agreement shows little. RPBE has no dispersion, so it binds large fragments too weakly, to the slab and to each other. A star marks what is adsorbed. Energies are electronic, with no zero-point energy unless they say so. PET-MAD ran with D3 dispersion. The slab is Al32Rh32, with its lowest 32 atoms held, in a cell of 1.01 nm² by 25 Å, with a dipole correction. Its k-mesh is 2×2 shifted for structures and 3×3 for energies, which are extrapolated from a Gaussian smearing of 0.2 eV. Each energy had a search for lower electronic states. rev-vdW-DF2's also tested for a magnet, and the other methods have spin only where it found one. In a bond or a structure the slab's atoms are marked (s) and the layer's (l), and z is from the slab's highest atom under the layer alone. Atoms count as bonded within 1.22 times the sum of their covalent radii plus 0.1 Å, and hollows of different stacking aren't told apart. Wavenumbers are with the slab held still, so by the reduced mass the stretch of a bond to one of its atoms is too low, by up to about half where that atom is much the lighter. The layer is held still too, so the stretch of a heavy atom's bond to one of its light atoms can be several times too low. The layer serves as the surface. Its atoms stay near their places in the lowest arrangement found in which all touch the slab, and none of the slab's moves by over about 1.8 Å. Each energy is taken against that layer alone. Whatever the equation names is added to the whole layer. Whether such a layer would form, or last at a process's temperature, isn't tested here.", "the_layer_alone_in_rev-vdW-DF2": {"copies_by_their_bonds": {"Al to 1 Al and 1 Rh": 4, "Al to 1 Al and 2 Rh": 4, "Al to 2 Al and 1 Rh": 4, "Al to 2 Al": 2, "Al to 2 Al and 2 Rh": 2}, "contacts_of_bonding_length_between_copies": {"Al–Al": 48}}, "known_errors": ["Against 9 binding energies of H, O and small molecules on Ru, Rh and Ir, derived from measurements, the mean absolute error was 0.33 eV (29% of the mean size) in rev-vdW-DF2, 0.49 (43%) in r²SCAN+rVV10, 0.33 (29%) in optB88-vdW and 0.29 (25%) in RPBE. In rev-vdW-DF2, all of them were too strong. RPBE's error is mostly that of NH₃ and two alkanes, which it binds too weakly or not at all. In rev-vdW-DF2, 7 differences between them of over 0.2 eV (0.61 on average) were 25% off, and 100% had the right sign. So rev-vdW-DF2 missed our pass mark (0.2 eV and 25%, with differences under 50% off and 85% right in sign). Trends between faces are barely tested. No measured case had a halogen, a precursor or a large ligand, or was on Mo or a compound.", "That check is of clean faces. Among spectators only two values were checked, water's binding among O on Ru and CO's barrier to burning among O on Rh (with 0.44 of a layer, against the measured 0.5), and the mean absolute error was 0.18 eV (20% of the mean size) in rev-vdW-DF2, 0.33 (37%) in r²SCAN+rVV10, 0.18 (21%) in optB88-vdW and 0.27 (30%) in RPBE. These are too few for a pass.", "A lower arrangement may exist. A fragment that is no step's reactant has seldom had such a start.", "Of 161 random states and tops on covered faces, a search twice as long from another seed found one lower by over 0.1 eV for 29 (18%), by 1.12 eV at most, and only a higher one for 25. It found one for 1 of the 2 that had none.", "In 14 random cases with no spin in the narrower cells, VASP's r²SCAN+rVV10 gave the saddles' heights over their two ends within 0.008 eV of this program's on average (1.0% of their mean size), and 0.04 eV at worst."], "search": "The learned potential PET-MAD relaxed 32 starts, and then 16 changes to the lowest. Another learned potential relaxed the lowest again, with more starts. DFT relaxed 3 of the proposed structures.", "reaction": "CH3(g) → CH3*", "its_energy_eV": {"covered": {"rev-vdW-DF2": -2.38, "r²SCAN+rVV10": -2.13, "optB88-vdW": -2.45, "RPBE": -2.09, "range": "0.36 eV, 16% of their mean size (0.32 eV without RPBE)", "signs": "agree"}, "clean": {"rev-vdW-DF2": -1.93, "r²SCAN+rVV10": -1.9, "optB88-vdW": -1.83, "RPBE": -1.36}}, "rise_from_the_clean_face_eV": {"rev-vdW-DF2": -0.45, "r²SCAN+rVV10": -0.23, "optB88-vdW": -0.62, "RPBE": -0.73, "range": "0.50 eV, 99% of their mean size (0.39 eV without RPBE)", "signs": "agree"}, "in_rev-vdW-DF2": {"bonded": "C to 1 Al", "bonded_on_the_clean_face": "C to 1 Al and 2 Rh", "bonds_to_the_slab_Å": {"C1–Al(l)": [1.98]}, "own_bonds_Å": {"C1–H2": 1.1, "C1–H3": 1.1, "C1–H4": 1.1}, "bader_charge_e": -0.71, "bader_charges_e": {"C1": -0.7, "H2": -0.0, "H3": -0.0, "H4": -0.0}, "work_function_eV": {"the_layer_alone": 4.21, "with_it": 4.35}, "structure_Å": "C1 0.00 0.00 5.30; H2 -0.48 -0.91 5.69; H3 -0.56 0.87 5.70; H4 1.03 0.04 5.70; Al(l) 0.01 0.01 3.32"}, "notes_on_the_results": {"doubts": ["CH3* moves an atom of the slab or the layer by 0.95 Å, so it doesn't simply lie on the face as that was cut."]}, "run_times": ["a search for a fragment's layers with the learned potential PET-MAD (84 atoms): 952 s on 16 vCPUs (AMD EPYC).", "anneals by molecular dynamics, and relaxations with a learned potential, and not DFT (80 atoms): 127 s on one shared H100.", "relaxations with a learned potential, and not DFT, 2 runs (80 to 84 atoms): 1 to 7 s each on one shared H100.", "rev-vdW-DF2 relaxation of a slab in our DFT code, 6 runs (80 to 84 atoms): 39 to 229 s each on 16 vCPUs (AMD EPYC, Intel Xeon).", "rev-vdW-DF2 single point on a slab in our DFT code, with a search for lower electronic states, 4 runs (80 to 84 atoms): 18 to 405 s each on 16 vCPUs (AMD EPYC).", "a search for a fragment's poses with the learned potential PET-MAD (84 atoms): 111 s on 16 vCPUs (AMD EPYC).", "r²SCAN+rVV10 single point on a slab in our DFT code, with a search for lower electronic states, 2 runs (80 to 84 atoms): 91 to 216 s each on 16 vCPUs (AMD EPYC, Intel Xeon).", "optB88-vdW single point on a slab in our DFT code, with a search for lower electronic states, 2 runs (80 to 84 atoms): 40 to 45 s each on 16 vCPUs (Intel Xeon).", "RPBE single point on a slab in our DFT code, with a search for lower electronic states, 2 runs (80 to 84 atoms): 63 to 141 s each on 16 vCPUs (Intel Xeon).", "rev-vdW-DF2 force constants of an adsorbate by finite differences in our DFT code (84 atoms): 388 s on 16 vCPUs (Intel Xeon)."]}